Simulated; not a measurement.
{"formula": "Sr2SnSb2", "space_group": "P4/mbm", "property": "plasma frequency and Fermi velocity", "method": {"name": "r²SCAN+rVV10", "program": "The DFT code and BoltzTraP2 26.3.1", "known_error": "In our tests on 28 metals, its plasma frequencies missed the measured ones by 13% in the median and were mostly too high, most of all in the magnets Fe and FeSn, at 1.7 and 2.6 times the measured."}, "notes": ["BoltzTraP2 interpolated the bands from 441 irreducible k-points. The sums over the Fermi surface are at 300 K, without spin–orbit coupling. The plasma frequency is Drude's, unscreened. All electrons are taken to have one mean free path λ, which isn't calculated. Correlations that make electrons heavier are left out."], "structure": {"cell": {"a": 8.274, "c": 4.717}, "sites": [["Sr", "4g", 0.1753, 0.6753, 0], ["Sn", "2b", 0, 0, 0.5], ["Sb", "4h", 0.3724, 0.8724, 0.5]], "relaxed_in": "r²SCAN+rVV10", "starting_structure": "a calculated one from the Alexandria database"}, "values": {"plasma_frequency_eV": 3.57, "rms_fermi_velocity_1e5_m_per_s": 5.47, "resistivity_times_mean_free_path_1e-16_ohm_m2": 23.4, "lowest_plasma_frequency_eV": 3.41, "highest_plasma_frequency_eV": 3.65, "resistivity_times_mean_free_path_along_best_axis_1e-16_ohm_m2": 22.1, "resistivity_times_mean_free_path_along_worst_axis_1e-16_ohm_m2": 26.6}, "ground_state": {"method": "r²SCAN+rVV10", "program": "dft", "energy_above_hull_meV_per_atom": 110, "magnetic_order": "none"}, "notes_on_the_results": {"notes": ["The plasma frequency is 3.65 eV in the ab plane and 3.41 along c, with a root mean square of 3.57. On their own k-mesh, these sums have 0.53 states per eV and atom at the Fermi level.", "The resistivity times λ is 22.1 × 10⁻¹⁶ Ω m² in the ab plane and 26.6 along c, with a harmonic mean of 23.4."]}, "run_times": {"this_property": ["r²SCAN+rVV10 single point with band energies, 7 runs (10 atoms, 160 k-points): from 9 s (bands at 36 k-points) to 22 s (bands at 320 k-points) on 16 vCPUs (AMD EPYC), summing to 1.9 min.", "BoltzTraP2, band interpolation and Boltzmann transport, 4 runs (10 atoms): from 4 s (4 bands, 36 irreducible k-points) to 7 s (5 bands, 441 irreducible k-points) on 4 vCPUs (AMD EPYC), summing to 21 s.", "Together these used 32 vCPU-minutes."]}}